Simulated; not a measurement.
{"material": "amorphous SiO₂/largely crystalline HfO₂ with an oxide layer of 75% B and 25% Ba", "family": "dipole layers between amorphous silica and largely crystalline hafnia", "design": {"dopant": "B", "codopant": "Ba", "share": 25}, "added_cations_1e14_per_cm2": {"B": 5.44, "Ba": 1.81}, "method": "Learned potentials made this structure. NEP89 quenched the two films, and PET-MAD relaxed them, and then, with every mass set to 25 u, melted the middle of the stack at 5000 K, held it at 3200 K for 4.5 ps, cooled it to 1400 K in 9 ps and then to 100 K, and relaxed it. r²SCAN at 500 eV (PAW, Γ point, dipole correction) then relaxed it for up to 12 steps, towards 0.12 eV/Å. Atoms tagged 0 stayed where the potentials put them, and those tagged 2 moved as one body. The undoped stacks' and crystalline oxides' values were calculated beforehand in the DFT code, with the same PAW files. A threshold shift is the vacuum step of a blank, which is the same stack with a layer of HfO₂, less this stack's.", "check_against_measurements": "This method missed its check: for six elements, differences between mean shifts were 0.32 V off, where 0.25 was allowed and predicting no change gives 0.44. That supports a large change's direction, and not its size. The other quantities are unchecked. No measured shift was compared for B. No measured shift was compared for Ba.", "limits": "There is no silicon channel, gate metal or fixed charge, and the layer was put at the interface by hand. The potentials have no explicit long-range electrostatics. PET-MAD's energies favour large dipoles more than r²SCAN's do, so it probably exaggerates differences between layers. The slab's free faces can set its gap. The melt's height is fixed by an assumed volume for each oxide, which the added thickness mostly repeats.", "note": "This is one small glass. Its step scatters from glass to glass by 0.6 to 1.2 V, depending on the layer, so only the mean of many is a prediction. A state's shares are as the DFT code divides it among the atoms, and another division would give other shares.", "zero_of_the_shifts": "The blank only adds HfO₂ to HfO₂, which should shift nothing, yet its vacuum step lies 0.26 ± 0.05 V from that of the stack with no layer, for an unknown cause. So the zero of these shifts is unsure by about that much, and those from the blank were mostly more negative than the measured ones.", "threshold_shift_of_all_cells_V": {"mean": -0.662, "standard_error": 0.083, "cells": 128, "mean_from_the_stack_with_no_layer": -0.397}, "r2SCAN": {"vacuum_step_hafnia_less_silica_eV": -0.639, "slab_gap_eV": 3.999, "highest_filled_state_shares": {"Si": 0.0, "O": 0.92, "Hf": 0.02, "B": 0.03, "Ba": 0.02}, "lowest_empty_state_shares": {"Si": 0.0, "O": 0.4, "Hf": 0.6, "B": 0.0, "Ba": 0.0}, "threshold_shift_V": -1.382, "largest_force_left_eV_per_angstrom": 0.804, "dopants": {"B": {"effective_coordination_number": 2.89, "oxygen_bond_angstrom": 1.365, "share_of_its_oxygens_on_Si": 0.07, "share_of_its_oxygens_on_Hf": 0.67}, "Ba": {"effective_coordination_number": 4.23, "oxygen_bond_angstrom": 2.641, "share_of_its_oxygens_on_Si": 0.29, "share_of_its_oxygens_on_Hf": 0.43}}, "Si_O_Si_bridges": 47, "oxygens_on_one_Si": 2, "O_O_bonds": 0}, "structure_from_the_learned_potentials": {"cell_angstrom": [10.5, 10.5, 29.0], "elements": "Si O O Si O O Si O O O O O O O O O O O Si Si O Si O O O O Si Si O O Si O O Si Si O Si O Si Si O O O O Si Si O O O O O O O Si Si O O O Si Si Si O O Si O O O Si O O O Si O Hf Hf O Hf O O O Hf O O Hf O O O O O O Hf Hf Hf O O O O Hf O Hf Hf O O Hf Hf O O Hf O Hf Hf O Hf O Hf O Hf O O O O O Hf O O Hf O O O Hf O O O O O O O O O O O Hf O Hf B O B O O O O O B O B Ba B O Ba B O O O", "tags": "1101100101110010011011110110010001000101000001111001001000110110100010101112221221122122211212112222111212211222211211112211221211212112212211121111111111111111111", "positions_angstrom": [[4.258, 9.757, 11.507], [3.584, 6.796, 9.726], [6.627, 9.704, 5.443], [9.51, 1.882, 12.097], [7.592, 6.301, 12.235], [6.718, 4.893, 7.637], [4.509, 2.993, 8.35], [5.891, 2.909, 9.193], [7.6, 8.615, 7.735], [0.343, 0.913, 12.377], [5.152, 5.859, 11.511], [7.228, 9.919, 10.044], [5.556, 5.339, 5.3], [1.045, 4.351, 5.96], [4.254, 9.799, 9.891], [8.348, 3.036, 8.3], [1.243, 9.675, 5.574], [7.337, 4.783, 10.216], [0.939, 6.179, 11.105], [0.204, 8.68, 6.35], [4.045, 8.211, 11.947], [7.316, 10.126, 11.657], [4.353, 3.541, 16.301], [1.048, 7.324, 9.966], [4.457, 6.346, 7.419], [8.145, 0.964, 11.986], [3.778, 6.749, 11.319], [7.862, 9.688, 6.52], [9.864, 2.401, 6.263], [0.805, 4.683, 10.472], [4.021, 10.445, 8.46], [7.293, 3.114, 5.852], [2.915, 6.08, 5.327], [0.689, 3.128, 9.938], [3.371, 5.82, 8.482], [4.822, 3.277, 6.77], [7.117, 3.914, 8.881], [9.797, 2.573, 10.614], [1.555, 5.878, 6.216], [6.664, 6.075, 10.926], [3.652, 4.265, 8.9], [3.831, 10.454, 5.339], [1.917, 5.953, 7.797], [3.85, 1.557, 8.549], [6.113, 4.17, 6.298], [1.519, 0.609, 11.287], [6.763, 7.334, 9.917], [10.175, 6.719, 11.997], [5.725, 10.208, 12.106], [1.891, 1.73, 6.192], [5.171, 9.845, 7.478], [1.78, 2.038, 10.517], [8.015, 0.734, 7.008], [0.844, 2.901, 6.697], [8.785, 7.364, 12.566], [9.223, 9.119, 5.842], [2.683, 10.059, 7.624], [0.941, 3.118, 8.31], [0.27, 8.662, 9.529], [7.687, 8.543, 9.332], [2.395, 0.167, 6.137], [2.373, 6.17, 11.923], [8.168, 8.85, 12.294], [8.362, 2.306, 6.829], [0.913, 9.939, 10.308], [4.749, 7.971, 5.42], [0.517, 7.113, 5.959], [4.431, 6.442, 5.805], [9.211, 8.315, 9.845], [0.293, 8.938, 7.957], [9.395, 2.883, 13.322], [5.069, 9.499, 5.879], [10.406, 7.383, 20.004], [6.579, 2.131, 19.579], [9.138, 0.512, 18.362], [3.752, 9.11, 21.881], [4.87, 7.362, 22.17], [6.235, 0.359, 23.642], [2.454, 7.253, 19.582], [3.751, 5.616, 21.881], [4.867, 0.361, 22.167], [8.936, 7.156, 14.157], [10.481, 5.613, 18.078], [7.533, 9.105, 23.27], [3.752, 2.113, 21.879], [2.772, 9.207, 18.04], [9.003, 5.608, 21.882], [6.279, 2.105, 21.684], [8.677, 0.355, 23.692], [5.048, 5.654, 18.154], [9.082, 7.315, 18.43], [2.285, 9.109, 23.274], [1.337, 5.528, 19.608], [3.428, 3.863, 23.694], [6.468, 2.56, 15.67], [5.141, 3.785, 19.986], [8.677, 3.854, 23.691], [4.867, 3.864, 22.167], [8.682, 7.357, 23.698], [7.53, 2.104, 23.268], [3.935, 0.338, 18.322], [10.33, 8.681, 15.337], [5.378, 2.15, 17.875], [2.282, 2.111, 23.27], [4.002, 7.493, 18.205], [0.986, 3.862, 23.643], [9.004, 9.105, 21.881], [1.371, 9.07, 19.527], [10.415, 0.23, 19.917], [10.121, 7.357, 22.173], [10.117, 3.856, 22.168], [1.033, 9.1, 21.69], [7.532, 5.606, 23.27], [2.785, 2.046, 18.059], [6.61, 9.115, 19.588], [3.434, 7.364, 23.7], [1.396, 2.086, 19.589], [7.649, 7.358, 19.87], [5.303, 9.062, 18.067], [5.148, 0.42, 19.971], [6.281, 9.103, 21.686], [6.24, 7.357, 23.644], [3.923, 3.83, 18.275], [0.014, 2.219, 18.152], [6.236, 3.86, 23.642], [2.282, 5.612, 23.273], [5.149, 7.394, 20.049], [1.029, 2.105, 21.686], [7.648, 3.854, 19.87], [9.119, 3.853, 18.41], [6.28, 5.607, 21.685], [2.452, 3.856, 19.847], [1.03, 5.605, 21.688], [10.383, 3.936, 20.051], [2.434, 0.321, 19.858], [3.428, 0.363, 23.692], [9.002, 2.104, 21.878], [0.203, 8.724, 17.755], [0.991, 7.356, 23.649], [0.986, 0.361, 23.643], [7.66, 0.395, 19.84], [6.48, 5.618, 19.585], [8.171, 9.129, 18.098], [10.118, 0.356, 22.168], [9.636, 7.529, 15.254], [2.95, 0.14, 11.93], [10.366, 5.474, 16.572], [2.44, 5.2, 17.77], [7.926, 5.601, 18.113], [4.266, 0.276, 16.216], [2.224, 0.312, 14.769], [10.098, 0.163, 16.549], [5.436, 2.719, 16.447], [1.113, 5.662, 15.881], [2.254, 5.976, 16.597], [7.664, 4.317, 14.545], [10.443, 9.367, 16.533], [9.654, 4.262, 16.343], [0.671, 2.286, 15.318], [3.265, 0.246, 15.445], [3.128, 6.961, 16.406], [8.022, 2.151, 18.043], [9.465, 6.708, 16.336]]}, "structure_after_r2SCAN": {"cell_angstrom": [10.5, 10.5, 29.0], "elements": "Si O O Si O O Si O O O O O O O O O O O Si Si O Si O O O O Si Si O O Si O O Si Si O Si O Si Si O O O O Si Si O O O O O O O Si Si O O O Si Si Si O O Si O O O Si O O O Si O Hf Hf O Hf O O O Hf O O Hf O O O O O O Hf Hf Hf O O O O Hf O Hf Hf O O Hf Hf O O Hf O Hf Hf O Hf O Hf O Hf O O O O O Hf O O Hf O O O Hf O O O O O O O O O O O Hf O Hf B O B O O O O O B O B Ba B O Ba B O O O", "tags": "1101100101110010011011110110010001000101000001111001001000110110100010101112221221122122211212112222111212211222211211112211221211212112212211121111111111111111111", "positions_angstrom": [[4.251, 9.756, 11.504], [3.59, 6.788, 9.728], [6.627, 9.704, 5.443], [9.501, 1.888, 12.136], [7.605, 6.296, 12.253], [6.718, 4.893, 7.637], [4.509, 2.993, 8.35], [5.892, 2.91, 9.185], [7.6, 8.615, 7.735], [0.327, 0.909, 12.379], [5.162, 5.864, 11.513], [7.236, 9.912, 10.054], [5.556, 5.339, 5.3], [1.045, 4.351, 5.96], [4.257, 9.795, 9.885], [8.348, 3.036, 8.3], [1.243, 9.675, 5.574], [7.336, 4.783, 10.215], [0.943, 6.197, 11.11], [0.204, 8.68, 6.35], [4.03, 8.209, 11.935], [7.316, 10.118, 11.67], [4.157, 3.601, 16.46], [1.073, 7.367, 9.994], [4.457, 6.346, 7.419], [8.143, 0.957, 11.988], [3.78, 6.74, 11.324], [7.862, 9.688, 6.52], [9.864, 2.401, 6.263], [0.795, 4.714, 10.442], [4.021, 10.445, 8.46], [7.293, 3.114, 5.852], [2.915, 6.08, 5.327], [0.68, 3.144, 9.95], [3.371, 5.82, 8.482], [4.822, 3.277, 6.77], [7.117, 3.914, 8.881], [9.796, 2.604, 10.656], [1.555, 5.878, 6.216], [6.679, 6.076, 10.942], [3.652, 4.265, 8.9], [3.831, 10.454, 5.339], [1.917, 5.953, 7.797], [3.85, 1.557, 8.549], [6.113, 4.17, 6.298], [1.508, 0.634, 11.294], [6.779, 7.329, 9.926], [10.179, 6.729, 12.005], [5.72, 10.197, 12.101], [1.891, 1.73, 6.192], [5.171, 9.845, 7.478], [1.779, 2.068, 10.535], [8.015, 0.734, 7.008], [0.844, 2.901, 6.697], [8.795, 7.359, 12.61], [9.223, 9.119, 5.842], [2.683, 10.059, 7.624], [0.941, 3.118, 8.31], [0.273, 8.687, 9.538], [7.696, 8.541, 9.338], [2.395, 0.167, 6.137], [2.38, 6.146, 11.923], [8.162, 8.839, 12.316], [8.362, 2.306, 6.829], [0.9, 9.986, 10.281], [4.749, 7.971, 5.42], [0.517, 7.113, 5.959], [4.431, 6.442, 5.805], [9.22, 8.318, 9.84], [0.293, 8.938, 7.957], [9.337, 2.866, 13.376], [5.069, 9.499, 5.879], [10.207, 7.433, 20.163], [6.383, 2.19, 19.74], [8.944, 0.578, 18.52], [3.565, 9.168, 22.039], [4.682, 7.42, 22.327], [6.048, 0.417, 23.8], [2.254, 7.291, 19.716], [3.564, 5.674, 22.039], [4.68, 0.419, 22.325], [8.964, 7.146, 14.194], [10.25, 5.69, 18.215], [7.346, 9.163, 23.428], [3.565, 2.171, 22.037], [2.563, 9.265, 18.186], [8.816, 5.666, 22.039], [6.092, 2.163, 21.841], [8.49, 0.413, 23.85], [4.823, 5.712, 18.315], [8.868, 7.371, 18.588], [2.097, 9.167, 23.432], [1.118, 5.574, 19.758], [3.241, 3.921, 23.851], [6.295, 2.657, 15.834], [4.942, 3.843, 20.144], [8.49, 3.912, 23.849], [4.68, 3.922, 22.325], [8.495, 7.415, 23.856], [7.342, 2.162, 23.426], [3.731, 0.393, 18.463], [10.165, 8.732, 15.494], [5.186, 2.23, 18.033], [2.095, 2.169, 23.427], [3.798, 7.562, 18.357], [0.799, 3.92, 23.801], [8.817, 9.163, 22.038], [1.175, 9.113, 19.689], [10.228, 0.283, 20.06], [9.934, 7.415, 22.331], [9.93, 3.914, 22.326], [0.846, 9.158, 21.848], [7.345, 5.664, 23.428], [2.574, 2.103, 18.206], [6.416, 9.187, 19.739], [3.246, 7.422, 23.858], [1.203, 2.14, 19.746], [7.447, 7.427, 20.028], [5.103, 9.133, 18.211], [4.956, 0.483, 20.116], [6.093, 9.161, 21.844], [6.053, 7.415, 23.801], [3.717, 3.892, 18.436], [-0.193, 2.291, 18.314], [6.049, 3.918, 23.799], [2.094, 5.67, 23.431], [4.948, 7.465, 20.191], [0.842, 2.163, 21.843], [7.449, 3.917, 20.032], [8.899, 3.918, 18.57], [6.093, 5.665, 21.843], [2.254, 3.912, 20.012], [0.843, 5.663, 21.845], [10.177, 4.01, 20.199], [2.247, 0.374, 20.007], [3.241, 0.421, 23.85], [8.814, 2.162, 22.035], [0.012, 8.722, 17.916], [0.803, 7.414, 23.806], [0.799, 0.419, 23.801], [7.481, 0.46, 20.005], [6.268, 5.683, 19.743], [7.98, 9.201, 18.255], [9.931, 0.414, 22.326], [9.504, 7.563, 15.369], [2.936, 0.128, 11.911], [10.118, 5.544, 16.719], [2.184, 5.196, 17.899], [7.702, 5.666, 18.276], [4.059, 0.397, 16.357], [2.55, 1.232, 14.542], [10.02, 0.202, 16.742], [5.261, 2.809, 16.619], [0.866, 5.738, 16.024], [2.014, 6.011, 16.754], [7.54, 4.316, 14.609], [10.283, 9.385, 16.711], [9.412, 4.329, 16.485], [0.497, 2.403, 15.541], [3.336, 0.806, 15.415], [2.901, 6.989, 16.58], [7.819, 2.207, 18.199], [9.205, 6.771, 16.448]]}, "run_times": ["melt and quench of 2 cells with the learned potential PET-MAD, 64 runs (163 atoms): 2,264 to 5,945 s each on 4 vCPUs (AMD EPYC, Intel Xeon).", "r²SCAN relaxation, 128 runs (163 atoms): 100 to 1,123 s each on 16 vCPUs (AMD EPYC, Intel Xeon).", "HSE06 single point, 4 runs (163 atoms): 363 to 443 s each on 16 vCPUs (AMD EPYC)."]}